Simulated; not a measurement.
{"series": "added Br, on bare Pd(100)", "what_changes": "the coverage", "about": "These values are gathered from the members' own records, and the series may have further members that aren't given here. A pair of members is compared in the methods that have both. The methods disagree on it if two put it in opposite orders, each by more than any stated margin, and it's otherwise too close to tell if one is within that margin. Signs are counted likewise. A percentage is null where the mean size is within the margin. Agreement between methods doesn't show that they're right.", "quantities": [{"quantity": "the mean energy of 1/2 Br₂(g) → Br(surface), in eV", "methods_and_checks": ["r²SCAN+rVV10, on the lowest structures that a search on learned potentials and DFT's relaxations found. A mean or a change counts from the starting surface. RPBE and rev-vdW-DF2 are single points on the r²SCAN+rVV10 structures and lattice, and of those only rev-vdW-DF2 has dispersion. The cell keeps the untreated lattice, so a modified layer can be strained. Energies have no zero-point, thermal or spin–orbit terms, and none is a barrier. Against measurements, r²SCAN+rVV10 overbound atoms on metals by a mean 12% of their bonds (28% for halogens), where RPBE erred by 5%, and its shifts of levels were off by 38%. Both missed our marks."], "members": [{"member": "0.8 per nm², or 1/16 for each (1×1) cell of the unreconstructed face", "note": "The added atoms lie on the surface, and break none of its back bonds. Its own record lists a doubt.", "r²SCAN+rVV10": -2.5, "RPBE": -1.62, "rev-vdW-DF2": -2.2}, {"member": "3.3 per nm², or 1/4 for each (1×1) cell of the unreconstructed face", "note": "The added atoms lie on the surface, and break none of its back bonds. Its own record lists a doubt.", "r²SCAN+rVV10": -2.49, "RPBE": -1.58, "rev-vdW-DF2": -2.18}, {"member": "6.6 per nm², or 1/2 for each (1×1) cell of the unreconstructed face", "note": "The added atoms lie on the surface, and break none of its back bonds. Its own record lists a doubt.", "r²SCAN+rVV10": -2.11, "RPBE": -1.15, "rev-vdW-DF2": -1.77}, {"member": "9.9 per nm², or 3/4 for each (1×1) cell of the unreconstructed face", "note": "Back bonds broken in the cell: 16. Added atoms that lie beneath a neighbour: 4. Atoms other than H, N, O, S and halogens that lie over 1.2 Å from the starting places that they best match: 2 Pd (up to 5.5 Å; 2 lifted by over 1.5 Å, and at most 3.7). Its own record lists a doubt.", "r²SCAN+rVV10": -1.56, "RPBE": -0.83, "rev-vdW-DF2": -1.33}, {"member": "13.2 per nm², or 1 for each (1×1) cell of the unreconstructed face", "note": "Back bonds broken in the cell: 35. Added atoms that lie beneath a neighbour: 1. Atoms other than H, N, O, S and halogens that lie over 1.2 Å from the starting places that they best match: 5 Pd (up to 6.8 Å; 5 lifted by over 1.5 Å, and at most 5.0). New bonds among the surface's own atoms: 1 Pd–Pd. Its own record lists a doubt.", "r²SCAN+rVV10": -1.37, "RPBE": -0.72, "rev-vdW-DF2": -1.17}], "agreement": {"margin": 0.03, "all methods": {"on_each_member's_sign": {"agree": 5, "disagree": 0}, "on_each_pair's_order": {"agree": 9, "disagree": 0, "too_close_to_tell": 1}}, "RPBE against r²SCAN+rVV10": {"on_each_member's_sign": {"agree": 5, "disagree": 0}, "on_each_pair's_order": {"agree": 9, "disagree": 0, "too_close_to_tell": 1}, "mean_difference": 0.826, "mean_absolute_difference_as_percent_of_the_mean_size": 41.2, "mean_absolute_difference_in_changes_between_members_as_percent_of_their_mean_size": 25.1}, "rev-vdW-DF2 against r²SCAN+rVV10": {"on_each_member's_sign": {"agree": 5, "disagree": 0}, "on_each_pair's_order": {"agree": 9, "disagree": 0, "too_close_to_tell": 1}, "mean_difference": 0.276, "mean_absolute_difference_as_percent_of_the_mean_size": 13.8, "mean_absolute_difference_in_changes_between_members_as_percent_of_their_mean_size": 11.3}}}, {"quantity": "the change of the work function, in eV", "methods_and_checks": [{"for": ["0.8 per nm², or 1/16 for each (1×1) cell of the unreconstructed face", "3.3 per nm², or 1/4 for each (1×1) cell of the unreconstructed face", "6.6 per nm², or 1/2 for each (1×1) cell of the unreconstructed face"], "about": "r²SCAN+rVV10, on the lowest structures that a search on learned potentials and DFT's relaxations found. A mean or a change counts from the starting surface. RPBE and rev-vdW-DF2 are single points on the r²SCAN+rVV10 structures and lattice, and of those only rev-vdW-DF2 has dispersion. The cell keeps the untreated lattice, so a modified layer can be strained. Energies have no zero-point, thermal or spin–orbit terms, and none is a barrier. Against measurements, r²SCAN+rVV10 overbound atoms on metals by a mean 12% of their bonds (28% for halogens), where RPBE erred by 5%, and its shifts of levels were off by 38%. Both missed our marks."}, {"for": ["9.9 per nm², or 3/4 for each (1×1) cell of the unreconstructed face", "13.2 per nm², or 1 for each (1×1) cell of the unreconstructed face"], "about": "r²SCAN+rVV10, on the lowest structures that a search on learned potentials and DFT's relaxations found. A mean or a change counts from the starting surface. RPBE and rev-vdW-DF2 are single points on the r²SCAN+rVV10 structures and lattice, and of those only rev-vdW-DF2 has dispersion. The cell keeps the untreated lattice, so a modified layer can be strained. Energies have no zero-point, thermal or spin–orbit terms, and none is a barrier. Against measurements, r²SCAN+rVV10 overbound atoms on metals by a mean 12% of their bonds (28% for halogens), where RPBE erred by 5%, and its shifts of levels were off by 38%. Both missed our marks. A rebuilt layer's shift of levels depends on the structure that its search ended in, which all the methods share. In 76 such layers a second search moved it by a mean 22% (0.24 eV) in r²SCAN+rVV10, and by up to 2 eV, with a change of sign. It moved 78 plain overlayers' shifts by a mean 4%, and seven of those by 0.05 to 0.5 eV."}], "members": [{"member": "0.8 per nm², or 1/16 for each (1×1) cell of the unreconstructed face", "note": "Its own record lists a doubt.", "r²SCAN+rVV10": -0.01, "RPBE": -0.04, "rev-vdW-DF2": -0.07}, {"member": "3.3 per nm², or 1/4 for each (1×1) cell of the unreconstructed face", "note": "Its own record lists a doubt.", "r²SCAN+rVV10": -0.06, "RPBE": -0.13, "rev-vdW-DF2": -0.26}, {"member": "6.6 per nm², or 1/2 for each (1×1) cell of the unreconstructed face", "note": "Its own record lists a doubt.", "r²SCAN+rVV10": 0.12, "RPBE": 0.04, "rev-vdW-DF2": -0.14}, {"member": "9.9 per nm², or 3/4 for each (1×1) cell of the unreconstructed face", "note": "Its own record lists a doubt.", "r²SCAN+rVV10": 0.82, "RPBE": 0.69, "rev-vdW-DF2": 0.48}, {"member": "13.2 per nm², or 1 for each (1×1) cell of the unreconstructed face", "note": "Its own record lists a doubt.", "r²SCAN+rVV10": 0.33, "RPBE": 0.27, "rev-vdW-DF2": 0.09}], "agreement": {"margin": 0.03, "all methods": {"on_each_member's_sign": {"agree": 3, "disagree": 1, "too_close_to_tell": 1}, "on_each_pair's_order": {"agree": 9, "disagree": 1}}, "RPBE against r²SCAN+rVV10": {"on_each_member's_sign": {"agree": 4, "disagree": 0, "too_close_to_tell": 1}, "on_each_pair's_order": {"agree": 10, "disagree": 0}, "mean_difference": -0.074, "mean_absolute_difference_as_percent_of_the_mean_size": 27.6, "mean_absolute_difference_in_changes_between_members_as_percent_of_their_mean_size": 10.5}, "rev-vdW-DF2 against r²SCAN+rVV10": {"on_each_member's_sign": {"agree": 3, "disagree": 1, "too_close_to_tell": 1}, "on_each_pair's_order": {"agree": 9, "disagree": 1}, "mean_difference": -0.22, "mean_absolute_difference_as_percent_of_the_mean_size": 82.1, "mean_absolute_difference_in_changes_between_members_as_percent_of_their_mean_size": 29.5}}}, {"quantity": "the energy to take off Pd(g), in eV", "methods_and_checks": ["r²SCAN+rVV10. Each value is one local removal from the lowest structure that a search found, with ligands from within 5 Å. What stays behind was only relaxed, so a value is an upper bound, and can jump by several eV between members with the atom that was within reach and how well its hole heals. All the methods share those structures, so their agreement doesn't make such a jump a trend in etching. None has been checked against a measurement. RPBE and rev-vdW-DF2 are single points on the r²SCAN+rVV10 structures and lattice, and of those only rev-vdW-DF2 has dispersion. The cell keeps the untreated lattice, so a modified layer can be strained. Energies have no zero-point, thermal or spin–orbit terms, and none is a barrier."], "members": [{"member": "0.8 per nm², or 1/16 for each (1×1) cell of the unreconstructed face", "note": "Bonds cut: 8 Pd–Pd and 1 Pd–Br. Its own record lists a doubt.", "r²SCAN+rVV10": 5.04, "RPBE": 3.46, "rev-vdW-DF2": 4.59}, {"member": "3.3 per nm², or 1/4 for each (1×1) cell of the unreconstructed face", "note": "Bonds cut: 8 Pd–Pd and 1 Pd–Br. Its own record lists a doubt.", "r²SCAN+rVV10": 5.05, "RPBE": 3.47, "rev-vdW-DF2": 4.62}, {"member": "6.6 per nm², or 1/2 for each (1×1) cell of the unreconstructed face", "note": "Bonds cut: 8 Pd–Pd and 2 Pd–Br. Its own record lists a doubt.", "r²SCAN+rVV10": 4.78, "RPBE": 3.09, "rev-vdW-DF2": 4.23}, {"member": "13.2 per nm², or 1 for each (1×1) cell of the unreconstructed face", "note": "Bonds cut: 1 Pd–Pd and 3 Pd–Br. Its own record lists a doubt.", "r²SCAN+rVV10": 4.02, "RPBE": 2.49, "rev-vdW-DF2": 3.57}], "agreement": {"margin": 0.03, "all methods": {"on_each_member's_sign": {"agree": 4, "disagree": 0}, "on_each_pair's_order": {"agree": 5, "disagree": 0, "too_close_to_tell": 1}}, "RPBE against r²SCAN+rVV10": {"on_each_member's_sign": {"agree": 4, "disagree": 0}, "on_each_pair's_order": {"agree": 5, "disagree": 0, "too_close_to_tell": 1}, "mean_difference": -1.59, "mean_absolute_difference_as_percent_of_the_mean_size": 33.8, "mean_absolute_difference_in_changes_between_members_as_percent_of_their_mean_size": 14.3}, "rev-vdW-DF2 against r²SCAN+rVV10": {"on_each_member's_sign": {"agree": 4, "disagree": 0}, "on_each_pair's_order": {"agree": 5, "disagree": 0, "too_close_to_tell": 1}, "mean_difference": -0.47, "mean_absolute_difference_as_percent_of_the_mean_size": 10.0, "mean_absolute_difference_in_changes_between_members_as_percent_of_their_mean_size": 10.7}}}, {"quantity": "the energy to take off PdBr₂(g), in eV", "methods_and_checks": ["r²SCAN+rVV10. Each value is one local removal from the lowest structure that a search found, with ligands from within 5 Å. What stays behind was only relaxed, so a value is an upper bound, and can jump by several eV between members with the atom that was within reach and how well its hole heals. All the methods share those structures, so their agreement doesn't make such a jump a trend in etching. None has been checked against a measurement. RPBE and rev-vdW-DF2 are single points on the r²SCAN+rVV10 structures and lattice, and of those only rev-vdW-DF2 has dispersion. The cell keeps the untreated lattice, so a modified layer can be strained. Energies have no zero-point, thermal or spin–orbit terms, and none is a barrier."], "members": [{"member": "3.3 per nm², or 1/4 for each (1×1) cell of the unreconstructed face", "note": "Bonds cut: 8 Pd–Pd and 7 Pd–Br. It had 1 of its 2 ligands, and took 1 from other atoms. Its own record lists a doubt.", "r²SCAN+rVV10": 6.81, "RPBE": 4.19, "rev-vdW-DF2": 6.18}, {"member": "6.6 per nm², or 1/2 for each (1×1) cell of the unreconstructed face", "note": "Bonds cut: 8 Pd–Pd and 6 Pd–Br. It had 2 of its 2 ligands already. Its own record lists a doubt.", "r²SCAN+rVV10": 5.28, "RPBE": 2.26, "rev-vdW-DF2": 4.48}, {"member": "9.9 per nm², or 3/4 for each (1×1) cell of the unreconstructed face", "note": "Bonds cut: 3 Pd–Br. It had 2 of its 2 ligands already. Its own record lists a doubt.", "r²SCAN+rVV10": 3.2, "RPBE": 1.3, "rev-vdW-DF2": 2.98}, {"member": "13.2 per nm², or 1 for each (1×1) cell of the unreconstructed face", "note": "Bonds cut: 4 Pd–Br. It had 2 of its 2 ligands already. Its own record lists a doubt.", "r²SCAN+rVV10": 3.29, "RPBE": 2.06, "rev-vdW-DF2": 3.03}], "agreement": {"margin": 0.03, "all methods": {"on_each_member's_sign": {"agree": 4, "disagree": 0}, "on_each_pair's_order": {"agree": 6, "disagree": 0}}, "RPBE against r²SCAN+rVV10": {"on_each_member's_sign": {"agree": 4, "disagree": 0}, "on_each_pair's_order": {"agree": 6, "disagree": 0}, "mean_difference": -2.19, "mean_absolute_difference_as_percent_of_the_mean_size": 47.2, "mean_absolute_difference_in_changes_between_members_as_percent_of_their_mean_size": 47.5}, "rev-vdW-DF2 against r²SCAN+rVV10": {"on_each_member's_sign": {"agree": 4, "disagree": 0}, "on_each_pair's_order": {"agree": 6, "disagree": 0}, "mean_difference": -0.478, "mean_absolute_difference_as_percent_of_the_mean_size": 10.3, "mean_absolute_difference_in_changes_between_members_as_percent_of_their_mean_size": 16.5}}}]}